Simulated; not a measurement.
{"formula": "C24H24Cl6Sb", "space_group": "P-1", "property": "relaxed structure and formation energy", "method": {"name": "r²SCAN+rVV10", "program": "dft", "known_error": "On molecular and organic crystals with hydrogen in our tests, none with a Hubbard U, it put 14 formation energies 0.1 eV per atom below their measured enthalpies, and made volumes 5% too small, on average. Its competing phases and elements may have used any of our builds. Put on one zero, their energies agreed within 0.13 meV per atom in nine of ten, but about one magnetic run in fifty ended in another state."}, "notes": ["The values with spin–orbit coupling rest on a further run, with no atom moved. All the others leave it out.", "The hull is built from a list of measured and predicted phases of these elements, in the same method. Most of those were relaxed by a learned potential and then loosely by DFT, which in a few left the potential's cell as it was.", "The states at the Fermi level are averaged over about 0.1 eV.", "The formation energy leaves out zero-point energy, which matters with so much hydrogen.", "The cohesive energy is relative to free atoms, and not to free molecules.", "An organic compound can lie far above the hull and still keep, since its bonds change only over high barriers.", "The groups are judged by their atoms' distances, and leave out bonds to metals.", "A label such as C1 counts that element's sites, in the structure's order.", "Our list of phases has no other structure of this formula, so none was compared."], "values": {"formation_energy_eV_per_atom": -0.179, "energy_above_hull_meV_per_atom": 93, "cohesive_energy_eV_per_atom": 4.76, "band_gap_eV": 0.0, "states_at_fermi_level_per_eV_per_atom": 0.04, "unenhanced_sommerfeld_coefficient_mJ_per_K2_per_mol_of_atoms": 0.11, "density_g_per_cm3": 1.78, "volume_Å3_per_atom": 10.97, "magnetic_order": "none", "formation_energy_with_spin_orbit_eV_per_atom": -0.178, "band_gap_with_spin_orbit_eV": 0.0, "states_at_fermi_level_with_spin_orbit_per_eV_per_atom": 0.04, "covalent_groups_of_non_metals_per_formula_unit": {"C12H12": 2}, "dimensions_of_bonding": 0, "is_polar": false, "nearest_neighbours_Å": {"C–H": 1.08, "C–C": 1.38, "Sb–Cl": 2.38}, "neighbours": {"C1, C3, C11 and C12": "3 C at 1.39 to 1.50 Å", "C2, C4, C5, C7, C8 and C10": "1 H at 1.08 Å and 2 C at 1.38 to 1.41 Å (C–C–C 120 to 122°)", "C6 and C9": "3 H at 1.09 Å and 1 C at 1.49 to 1.50 Å", "Sb": "6 Cl (4 at 2.38 and 2 at 2.40 Å) [SbCl₆ octahedron]", "H1, H2, H3, H4, H5, H6, H7, H8, H9, H10, H11 and H12": "1 C at 1.08 to 1.09 Å", "Cl1, Cl2 and Cl3": "1 Sb at 2.38 to 2.40 Å"}, "lowest_mixture_of_other_formulas": [{"formula": "CH4", "space_group": "I-43m", "share_of_atoms": 0.477, "formation_energy_eV_per_atom": -0.258, "structure_is_from": "the Materials Project"}, {"formula": "C", "share_of_atoms": 0.341}, {"formula": "HCl", "space_group": "Cmc2_1", "share_of_atoms": 0.109, "formation_energy_eV_per_atom": -0.632, "structure_is_from": "the Materials Project"}, {"formula": "SbCl3", "space_group": "Pnma", "share_of_atoms": 0.073, "formation_energy_eV_per_atom": -1.099, "structure_is_from": "the Materials Project"}], "energy_above_that_mixture_meV_per_atom": 93}, "structure": {"cell": {"a": 6.679, "b": 9.69, "c": 10.132, "alpha": 86.68, "beta": 73.48, "gamma": 73.71}, "sites": [["C", "2i", 0.0214, 0.4283, 0.5252], ["C", "2i", 0.0313, 0.5922, 0.331], ["C", "2i", 0.1156, 0.3097, 0.4306], ["C", "2i", 0.1196, 0.4755, 0.2407], ["C", "2i", 0.1609, 0.336, 0.2897], ["C", "2i", 0.1648, 0.1585, 0.4787], ["C", "2i", 0.3756, 0.7689, 0.5399], ["C", "2i", 0.3858, 0.6533, 0.6271], ["C", "2i", 0.4087, 0.4098, 0.8151], ["C", "2i", 0.4436, 0.7467, 0.3975], ["C", "2i", 0.4656, 0.5114, 0.5732], ["C", "2i", 0.4784, 0.3911, 0.6616], ["Sb", "1a", 0, 0, 0], ["H", "2i", -0.0031, 0.3001, 0.7091], ["H", "2i", 0.0158, 0.1248, 0.5174], ["H", "2i", 0.1585, 0.4922, 0.1306], ["H", "2i", 0.23, 0.2455, 0.2174], ["H", "2i", 0.2399, 0.1462, 0.5628], ["H", "2i", 0.2732, 0.0859, 0.394], ["H", "2i", 0.2337, 0.4594, 0.8524], ["H", "2i", 0.3145, 0.8771, 0.5838], ["H", "2i", 0.3315, 0.673, 0.7374], ["H", "2i", 0.4371, 0.8377, 0.3298], ["H", "2i", 0.4464, 0.3061, 0.864], ["H", "2i", 0.488, 0.48, 0.8488], ["Cl", "2i", 0.0376, 0.747, 0.9927], ["Cl", "2i", 0.1125, 0.9716, 0.2055], ["Cl", "2i", 0.3678, 0.9612, 0.8647]], "relaxed_in": "r²SCAN+rVV10", "before_relaxation": {"source": "a measured one from the Crystallography Open Database", "space_group": "P-1", "cell": {"a": 6.773, "b": 9.866, "c": 10.248, "alpha": 85.98, "beta": 73.06, "gamma": 72.59}, "sites": [["C", "2i", 0.0214, 0.4289, 0.5248], ["C", "2i", 0.0302, 0.5921, 0.332], ["C", "2i", 0.1146, 0.3118, 0.431], ["C", "2i", 0.1185, 0.4769, 0.2425], ["C", "2i", 0.16, 0.3381, 0.2914], ["C", "2i", 0.1629, 0.1609, 0.479], ["C", "2i", 0.3721, 0.7659, 0.5408], ["C", "2i", 0.3834, 0.6503, 0.6268], ["C", "2i", 0.4092, 0.4054, 0.8126], ["C", "2i", 0.4408, 0.7453, 0.4], ["C", "2i", 0.4651, 0.5105, 0.5729], ["C", "2i", 0.479, 0.3899, 0.6596], ["Sb", "1a", 0, 0, 0], ["H", "2i", 0.005, 0.312, 0.698], ["H", "2i", 0.028, 0.139, 0.524], ["H", "2i", 0.143, 0.491, 0.155], ["H", "2i", 0.222, 0.258, 0.229], ["H", "2i", 0.245, 0.141, 0.54], ["H", "2i", 0.247, 0.104, 0.406], ["H", "2i", 0.258, 0.454, 0.85], ["H", "2i", 0.32, 0.859, 0.576], ["H", "2i", 0.339, 0.666, 0.716], ["H", "2i", 0.438, 0.82, 0.34], ["H", "2i", 0.45, 0.319, 0.852], ["H", "2i", 0.472, 0.464, 0.849], ["Cl", "2i", 0.0461, 0.7525, 0.9921], ["Cl", "2i", 0.1222, 0.9709, 0.1964], ["Cl", "2i", 0.3556, 0.9658, 0.8592]]}}, "measured": ["Measured at 123 K: a = 6.773 Å, b = 9.866 Å, c = 10.248 Å, α = 85.98°, β = 73.06° and γ = 72.59° (Journal of Organic Chemistry, 2006; COD 4022149). The relaxed volume is 3.5% smaller. In the measured cell, the relaxed fractional coordinates put every atom but H within 0.11 Å of its measured place, and every H within 0.25 Å. A measured place of H is often rough, above all where it was found with X-rays, which hardly see H and put it too near the atom that it is bonded to."], "notes_on_the_results": {"notes": ["DFT reaches this structure both by itself and after a learned potential has taken the relaxation's first steps. No distortion of lower symmetry was looked for, except any that an order of spins or orbitals brings, so the crystal may be unstable against one.", "The strongest bonds, judged by their lengths, form separate C₁₂H₁₂ and SbCl₆ groups, and the shortest contact between those is H–H at 2.39 Å. That joins two of one kind of part, and not parts of different kinds. Between atoms other than H it is C–C at 3.29 Å.", "The formation energy is relative to graphite, rhombohedral Sb, H₂ molecules and Cl₂ molecules.", "No moments survive from a start with parallel spins. The first, coarse run had moments, which died in the relaxation.", "Its Fermi level lies about 0.8 eV above a gap of about 0.5 eV, with 3 electrons between them for every 55 atoms, and about 0.3 eV below a gap of about 0.6 eV, with 1 hole between them for every 55 atoms."]}, "run_times": {"relaxation_and_ground_state": ["The learned potential PET-MAD, first guess at the structure, which DFT may not use (55 atoms): 34 s on 4 vCPUs (AMD EPYC).", "r²SCAN+rVV10 single point, 5 runs (55 atoms): from 10 s (40 k-points, light settings) to 77 s (168 k-points, spin-polarised) on 16 vCPUs (AMD EPYC), summing to 2.3 min.", "r²SCAN+rVV10 relaxation, 4 runs (55 atoms): from 31 s (32 k-points, 8 steps) to 2.5 min (72 k-points, spin-polarised, 9 steps) on 16 vCPUs (AMD EPYC), summing to 5.3 min.", "r²SCAN+rVV10 single point with band energies (55 atoms, 90 k-points, bands at 244 k-points): 53 s on 16 vCPUs (AMD EPYC).", "r²SCAN+rVV10 single point with density of states (55 atoms, 40 k-points, 320-point k-mesh for the density of states): 37 s on 16 vCPUs (AMD EPYC).", "r²SCAN+rVV10+SOC single point with density of states (55 atoms, 40 k-points, 320-point k-mesh for the density of states): 2.9 min on 16 vCPUs (AMD EPYC).", "Together these used 3.3 vCPU-hours."]}}